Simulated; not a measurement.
{"formula": "La2Ir3ZnGe4", "space_group": "P-4m2", "property": "Mössbauer parameters", "of": {"nucleus": "193Ir"}, "method": {"name": "r²SCAN", "program": "dft", "known_error": "These runs use's own PAW data, which differ from the ground state's."}, "notes": ["Spin–orbit coupling is left out, which can move the gradients at and beside Ir. In our tests it moved some heavy elements' by next to nothing, and Bi's in Bi₂Se₃ by over half."], "caution": "Some of these results are doubtful; see the notes after them.", "structure": {"cell": {"a": 4.326, "c": 10.166}, "sites": [["La", "2g", 0, 0.5, 0.2559], ["Ir", "1a", 0, 0, 0], ["Ir", "2g", 0, 0.5, 0.6221], ["Zn", "1b", 0.5, 0.5, 0], ["Ge", "1c", 0.5, 0.5, 0.5], ["Ge", "1d", 0, 0, 0.5], ["Ge", "2g", 0, 0.5, 0.864]], "relaxed_in": "r²SCAN", "starting_structure": "a calculated one from the Alexandria database"}, "values": {"sites": {"Ir1": {"isomer_shift_mm_per_s": -0.29, "quadrupole_splitting_mm_per_s": -0.87, "Vzz_1e21_V_per_m2": -5.62, "asymmetry": 0, "Vzz_axis": "along c"}, "Ir2": {"isomer_shift_mm_per_s": 0.63, "quadrupole_splitting_mm_per_s": 0.41, "Vzz_1e21_V_per_m2": 2.58, "asymmetry": 0.48, "Vzz_axis": "at right angles to c"}}, "mean_isomer_shift_mm_per_s": 0.33}, "ground_state": {"method": "r²SCAN", "program": "dft", "energy_above_hull_meV_per_atom": 52, "magnetic_order": "none"}, "notes_on_the_results": {"notes": ["The parameters are for atoms at rest. Velocities are for the γ ray of 73 keV. The splitting has the sign of eQVzz, for the ground level's tabulated quadrupole moment Q of +751 mb (Stone, IAEA, INDC(NDS)-0833, 2021). A site's number counts its element's sites in the structure's order.", "At Ir2, a coarser mesh of k-points changes the quadrupole splitting by 0.03 mm/s.", "By Löwdin's projections in the DFT code, Ir1's d orbitals hold 8.19 electrons, and dxy + dx²−y² − (dxz + dyz)/2 − dz² is −0.02, with z along the axis of Vzz; Ir2's d orbitals hold 8.11 electrons, and dxy + dx²−y² − (dxz + dyz)/2 − dz² is +0.04, with z along the axis of Vzz. These counts move charge from anions to cations, so they compare only between sites with like neighbours, and to about 0.03 electron. A positive imbalance makes Vzz more positive, but uneven p orbitals, which aren't counted, often outweigh it.", "The isomer shift is against Ir metal, from the density at the nucleus by a straight line that is fitted to the measured shifts of 7 sites. So few sites make the known error itself unsure, and five of them are complex ions, which we calculated in salts of our own choice."]}, "run_times": {"this_property": ["r²SCAN single point with electric field gradients (10 atoms, 2,048 k-points): 4.1 min on 4 vCPUs (Intel Xeon).", "r²SCAN single point with electric field gradients on a coarser k-mesh as a check (10 atoms, 968 k-points): 74 s on 4 vCPUs (Intel Xeon).", "r²SCAN single point (10 atoms, 486 k-points): 60 s on 4 vCPUs (AMD EPYC).", "Together these used 25 vCPU-minutes."]}}